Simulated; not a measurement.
{"material": "amorphous SiO₂/largely crystalline HfO₂ with an oxide layer of 75% Mo and 25% Gd", "family": "dipole layers between amorphous silica and largely crystalline hafnia", "design": {"dopant": "Mo", "codopant": "Gd", "share": 25}, "added_cations_1e14_per_cm2": {"Gd": 1.81, "Mo": 5.44}, "method": "Learned potentials made this structure. NEP89 quenched the two films, and PET-MAD relaxed them, and then, with every mass set to 25 u, melted the middle of the stack at 5000 K, held it at 3200 K for 4.5 ps, cooled it to 1400 K in 9 ps and then to 100 K, and relaxed it. r²SCAN in VASP at 420 eV (PAW, Γ point, dipole correction) then relaxed it for up to 12 steps, towards 0.12 eV/Å. Atoms tagged 0 stayed where the potentials put them, and those tagged 2 moved as one body. A threshold shift is the vacuum step of a blank, which is the same stack with a layer of HfO₂, less this stack's. The learned potential is poor for open 4f shells, so it melted Y in place of Gd, and only the DFT relaxation tells the two apart. There Gd is trivalent, with its 4f electrons held in the core, so their levels are left out of the gap. Our DFT code has no PAW file of Eu, Gd or Yb with 4f in the core, so VASP calculated these cells. The undoped ones are our DFT code's.", "check_against_measurements": "This method missed its check: for six elements, differences between mean shifts were 0.32 V off, where 0.25 was allowed and predicting no change gives 0.44. That supports a large change's direction, and not its size. The other quantities are unchecked. Measured with Gd alone, in other stacks: about −0.35 V from a cap of unknown dose, though +0.11 V without the gate's silicon overlayer (Caraveo-Frescas et al., Applied Physics Letters, 2012). No measured shift was compared for Mo.", "limits": "There is no silicon channel, gate metal or fixed charge, and the layer was put at the interface by hand. The potentials have no explicit long-range electrostatics. PET-MAD's energies favour large dipoles more than r²SCAN's do, so it probably exaggerates differences between layers. The slab's free faces can set its gap. The melt's height is fixed by an assumed volume for each oxide, which the added thickness mostly repeats.", "note": "This is one small glass. Its step scatters from glass to glass by 0.6 to 1.2 V, depending on the layer, so only the mean of many is a prediction. A state's shares are of its weight inside VASP's PAW spheres, and another division would give other shares.", "zero_of_the_shifts": "The blank only adds HfO₂ to HfO₂, which should shift nothing, yet its vacuum step lies 0.26 ± 0.05 V from that of the stack with no layer, for an unknown cause. So the zero of these shifts is unsure by about that much, and those from the blank were mostly more negative than the measured ones.", "threshold_shift_of_all_cells_V": {"mean": -0.372, "standard_error": 0.076, "cells": 127, "mean_from_the_stack_with_no_layer": -0.111}, "r2SCAN": {"vacuum_step_hafnia_less_silica_eV": -0.783, "slab_gap_eV": 2.206, "highest_filled_state_shares": {"Si": 0.0, "O": 0.95, "Hf": 0.05, "Gd": 0.0, "Mo": 0.0}, "lowest_empty_state_shares": {"Si": 0.0, "O": 0.23, "Hf": 0.07, "Gd": 0.0, "Mo": 0.71}, "threshold_shift_V": -0.843, "largest_force_left_eV_per_angstrom": 0.15, "dopants": {"Gd": {"effective_coordination_number": 6.04, "oxygen_bond_angstrom": 2.318, "share_of_its_oxygens_on_Si": 0.21, "share_of_its_oxygens_on_Hf": 0.57}, "Mo": {"effective_coordination_number": 4.12, "oxygen_bond_angstrom": 1.795, "share_of_its_oxygens_on_Si": 0.12, "share_of_its_oxygens_on_Hf": 0.58}}, "Si_O_Si_bridges": 46, "oxygens_on_one_Si": 4, "O_O_bonds": 0}, "structure_from_the_learned_potentials": {"cell_angstrom": [10.5, 10.5, 31.0], "elements": "Si Si O O Si O O Si O Si Si Si O O O O Si Si O O O O Si O O O O O Si O Si O O O O O Si O Si O Si O O O O O O O O O Si O Si Si Si Si O Si O O O O O Si Si O O O O O O Si O O O O O O Hf O O O O O Hf O O Hf O Hf O O Hf O O O Hf Hf O Hf Hf O O Hf O O O O Hf Hf O Hf Hf Hf O O O O Hf O O O O O O O Hf O Hf Hf O O Hf O O O O Hf Hf Hf O Hf O O O O O O O Gd O O O O O O O Mo O O O O Mo O O Mo Mo Gd O O O Mo Mo", "tags": "10011110111001011101001010100101101010011100011111101000111000010011101011221221211222222111112112122221121222212121111222111111212221212121112211111111111111111111111111111", "positions_angstrom": [[7.27, 4.416, 12.349], [10.06, 7.42, 6.582], [2.42, 7.739, 7.721], [3.677, 8.237, 10.083], [8.805, 9.678, 13.51], [0.573, 3.432, 9.707], [6.034, 5.93, 10.096], [6.4, 3.985, 7.129], [5.921, 10.288, 11.121], [2.531, 1.679, 12.202], [8.491, 1.916, 12.265], [7.18, 6.887, 6.276], [9.618, 8.591, 7.634], [4.112, 1.686, 12.578], [2.889, 2.609, 8.645], [0.694, 9.426, 10.148], [0.511, 3.509, 11.317], [7.408, 5.104, 9.691], [6.654, 5.325, 6.186], [0.109, 5.014, 11.659], [2.307, 5.9, 5.925], [6.117, 7.909, 5.546], [4.917, 5.299, 11.152], [0.992, 3.598, 7.119], [4.202, 4.138, 10.284], [8.722, 7.001, 5.717], [10.075, 7.492, 11.509], [6.251, 1.048, 8.693], [8.091, 9.01, 7.999], [5.703, 4.794, 12.489], [3.432, 8.661, 8.571], [2.174, 0.844, 10.871], [1.479, 8.119, 15.759], [0.709, 1.144, 8.566], [7.702, 3.079, 13.114], [4.889, 4.062, 7.698], [9.412, 6.057, 11.405], [2.571, 5.163, 8.4], [4.986, 8.916, 6.171], [2.064, 8.324, 12.157], [1.578, 0.14, 9.527], [10.314, 9.645, 12.724], [0.806, 8.001, 5.678], [0.138, 6.085, 7.343], [6.625, 2.439, 6.548], [7.484, 8.934, 12.849], [7.91, 1.363, 10.845], [7.481, 3.934, 10.806], [9.986, 2.427, 11.935], [8.734, 6.003, 9.917], [3.536, 7.86, 11.636], [2.778, 10.134, 8.564], [0.57, 8.728, 11.61], [1.266, 2.675, 8.454], [3.678, 4.028, 8.765], [6.469, 0.862, 7.068], [3.751, 6.269, 11.689], [5.987, 9.534, 12.556], [8.238, 5.718, 12.495], [7.447, 4.266, 8.328], [7.717, 10.283, 7.012], [4.834, 8.659, 7.777], [3.55, 8.438, 5.484], [6.97, 0.357, 10.013], [1.484, 5.181, 7.174], [7.299, 7.582, 7.762], [1.933, 3.16, 12.01], [7.847, 9.576, 9.492], [2.116, 0.937, 13.635], [5.354, 0.035, 6.143], [4.733, 8.502, 12.522], [2.321, 7.546, 6.106], [2.234, 0.772, 21.897], [4.308, 4.04, 18.142], [3.643, 4.385, 25.465], [6.088, 7.879, 25.513], [10.059, 1.256, 20.984], [6.408, 6.127, 23.7], [7.525, 0.879, 23.98], [6.07, 0.305, 17.033], [3.687, 6.124, 23.504], [8.56, 6.119, 20.252], [5.915, 5.595, 16.457], [8.942, 9.627, 23.504], [7.525, 4.378, 23.986], [8.896, 7.879, 25.461], [3.642, 0.88, 25.456], [2.276, 7.876, 23.982], [6.083, 0.875, 25.505], [10.083, 4.933, 19.233], [5.009, 0.459, 21.591], [8.593, 3.422, 19.183], [3.444, 9.671, 21.243], [0.671, 6.224, 20.655], [8.889, 0.881, 25.457], [2.441, 7.944, 21.889], [9.65, 7.318, 21.345], [10.19, 6.127, 25.09], [5.197, 8.139, 21.173], [2.276, 4.378, 23.987], [4.941, 9.625, 25.084], [6.407, 2.629, 23.698], [1.162, 9.628, 23.702], [6.381, 6.25, 21.021], [9.295, 0.922, 18.23], [6.087, 4.374, 25.516], [6.356, 2.615, 20.073], [8.935, 2.632, 23.504], [4.938, 6.126, 25.092], [2.273, 0.879, 23.985], [3.686, 2.635, 23.506], [2.692, 6.068, 21.183], [7.528, 7.877, 23.986], [5.303, 3.0, 21.647], [1.157, 6.126, 23.695], [10.206, 1.617, 15.645], [10.488, 3.637, 17.507], [4.779, 4.962, 21.331], [1.235, 2.505, 21.28], [8.894, 4.385, 25.462], [3.689, 9.625, 23.5], [1.156, 2.628, 23.695], [0.391, 5.573, 15.096], [7.096, 8.191, 17.181], [2.881, 5.773, 16.542], [2.185, 4.25, 21.937], [2.958, 9.969, 17.74], [8.184, 6.606, 15.05], [10.188, 9.626, 25.091], [4.328, 6.281, 17.851], [0.838, 7.875, 25.512], [0.832, 0.879, 25.514], [4.938, 2.628, 25.091], [1.391, 1.823, 19.385], [0.836, 4.375, 25.512], [7.196, 4.241, 21.874], [3.645, 7.878, 25.454], [6.564, 9.726, 21.395], [10.187, 2.628, 25.089], [8.488, 2.625, 21.043], [10.164, 3.813, 21.056], [0.231, 0.005, 19.43], [6.412, 9.626, 23.692], [8.935, 6.129, 23.504], [9.911, 8.909, 20.3], [5.618, 10.473, 13.871], [0.343, 6.403, 17.864], [9.254, 9.336, 14.982], [8.458, 0.745, 13.346], [6.658, 3.843, 18.227], [3.227, 10.338, 15.6], [8.42, 5.454, 17.63], [7.791, 2.819, 16.601], [3.266, 1.504, 17.734], [3.272, 6.609, 19.412], [7.152, 9.685, 19.448], [4.577, 10.028, 19.167], [7.474, 6.501, 16.561], [2.157, 9.679, 19.632], [4.443, 8.327, 17.4], [1.014, 10.195, 17.439], [7.542, 0.952, 21.902], [4.08, 0.906, 14.36], [1.793, 4.258, 19.191], [6.039, 6.005, 19.092], [2.981, 2.95, 18.8], [5.99, 9.488, 18.073], [0.746, 10.172, 15.18], [3.616, 2.603, 20.426], [7.608, 7.868, 21.878], [4.519, 2.237, 15.26], [1.205, 6.445, 16.29], [9.419, 2.289, 17.055]]}, "structure_after_r2SCAN": {"cell_angstrom": [10.5, 10.5, 31.0], "elements": "Si Si O O Si O O Si O Si Si Si O O O O Si Si O O O O Si O O O O O Si O Si O O O O O Si O Si O Si O O O O O O O O O Si O Si Si Si Si O Si O O O O O Si Si O O O O O O Si O O O O O O Hf O O O O O Hf O O Hf O Hf O O Hf O O O Hf Hf O Hf Hf O O Hf O O O O Hf Hf O Hf Hf Hf O O O O Hf O O O O O O O Hf O Hf Hf O O Hf O O O O Hf Hf Hf O Hf O O O O O O O Gd O O O O O O O Mo O O O O Mo O O Mo Mo Gd O O O Mo Mo", "tags": "10011110111001011101001010100101101010011100011111101000111000010011101011221221211222222111112112122221121222212121111222111111212221212121112211111111111111111111111111111", "positions_angstrom": [[7.243, 4.453, 12.368], [10.06, 7.42, 6.582], [2.42, 7.739, 7.721], [3.697, 8.246, 10.08], [8.841, 9.731, 13.532], [0.582, 3.442, 9.702], [5.994, 5.925, 10.076], [6.4, 3.985, 7.129], [5.908, 10.205, 11.084], [2.552, 1.695, 12.164], [8.448, 1.944, 12.266], [7.18, 6.887, 6.276], [9.618, 8.591, 7.634], [4.143, 1.759, 12.479], [2.889, 2.609, 8.645], [0.692, 9.415, 10.134], [0.478, 3.508, 11.312], [7.386, 5.118, 9.689], [6.654, 5.325, 6.186], [0.045, 5.002, 11.654], [2.307, 5.9, 5.925], [6.117, 7.909, 5.546], [4.885, 5.296, 11.146], [0.992, 3.598, 7.119], [4.193, 4.117, 10.286], [8.722, 7.001, 5.717], [10.096, 7.489, 11.537], [6.251, 1.048, 8.693], [8.091, 9.01, 7.999], [5.675, 4.831, 12.491], [3.432, 8.661, 8.571], [2.163, 0.85, 10.852], [1.496, 7.994, 15.301], [0.709, 1.144, 8.566], [7.678, 3.114, 13.124], [4.889, 4.062, 7.698], [9.381, 6.082, 11.421], [2.571, 5.163, 8.4], [4.986, 8.916, 6.171], [2.083, 8.365, 12.14], [1.571, 0.135, 9.521], [10.317, 9.681, 12.694], [0.806, 8.001, 5.678], [0.138, 6.085, 7.343], [6.625, 2.439, 6.548], [7.534, 8.938, 12.865], [7.825, 1.383, 10.868], [7.465, 3.969, 10.822], [9.935, 2.423, 11.88], [8.695, 6.041, 9.931], [3.544, 7.861, 11.632], [2.778, 10.134, 8.564], [0.575, 8.739, 11.611], [1.266, 2.675, 8.454], [3.678, 4.028, 8.765], [6.469, 0.862, 7.068], [3.7, 6.262, 11.648], [6.026, 9.485, 12.535], [8.197, 5.766, 12.511], [7.447, 4.266, 8.328], [7.717, 10.283, 7.012], [4.834, 8.659, 7.777], [3.55, 8.438, 5.484], [6.949, 0.344, 10.014], [1.484, 5.181, 7.174], [7.299, 7.582, 7.762], [1.89, 3.156, 12.02], [7.86, 9.587, 9.487], [2.215, 0.916, 13.587], [5.354, 0.035, 6.143], [4.779, 8.437, 12.521], [2.321, 7.546, 6.106], [2.664, 0.996, 21.78], [4.633, 4.268, 18.005], [4.049, 4.586, 25.34], [6.494, 8.081, 25.388], [10.485, 1.449, 20.889], [6.814, 6.329, 23.576], [7.931, 1.081, 23.856], [6.478, 0.502, 16.914], [4.093, 6.325, 23.38], [8.945, 6.275, 20.188], [6.35, 5.808, 16.345], [9.348, 9.828, 23.379], [7.932, 4.58, 23.862], [9.302, 8.081, 25.337], [4.048, 1.081, 25.331], [2.683, 8.078, 23.858], [6.49, 1.076, 25.381], [10.48, 5.09, 19.14], [5.442, 0.626, 21.479], [9.011, 3.569, 19.097], [3.858, 9.882, 21.157], [1.058, 6.406, 20.531], [9.296, 1.083, 25.332], [2.868, 8.13, 21.772], [10.036, 7.446, 21.284], [10.596, 6.328, 24.965], [5.64, 8.333, 21.026], [2.683, 4.58, 23.862], [5.348, 9.826, 24.959], [6.813, 2.831, 23.574], [1.568, 9.829, 23.578], [6.776, 6.452, 20.91], [9.725, 1.053, 18.177], [6.493, 4.576, 25.391], [6.766, 2.792, 20.002], [9.342, 2.834, 23.38], [5.345, 6.327, 24.967], [2.68, 1.08, 23.86], [4.093, 2.836, 23.381], [3.059, 6.254, 21.047], [7.934, 8.078, 23.861], [5.707, 3.204, 21.553], [1.564, 6.328, 23.57], [10.562, 1.741, 15.598], [10.918, 3.766, 17.464], [5.202, 5.153, 21.221], [1.649, 2.721, 21.129], [9.3, 4.586, 25.337], [4.096, 9.826, 23.375], [1.563, 2.829, 23.57], [0.941, 5.242, 15.03], [7.489, 8.365, 17.145], [3.343, 6.075, 16.368], [2.608, 4.446, 21.829], [3.338, 10.158, 17.689], [8.746, 6.729, 15.05], [10.595, 9.828, 24.967], [4.74, 6.515, 17.73], [1.244, 8.076, 25.387], [1.239, 1.08, 25.389], [5.345, 2.829, 24.966], [1.805, 1.956, 19.261], [1.243, 4.576, 25.388], [7.613, 4.426, 21.774], [4.052, 8.079, 25.33], [7.001, 9.913, 21.295], [10.594, 2.829, 24.964], [8.904, 2.798, 20.965], [10.564, 3.991, 20.974], [0.63, 0.134, 19.387], [6.819, 9.827, 23.568], [9.342, 6.331, 23.379], [10.319, 9.058, 20.267], [5.676, 10.502, 13.783], [0.775, 6.438, 17.7], [9.313, 9.453, 15.009], [8.453, 0.781, 13.348], [7.036, 4.006, 18.142], [3.419, 10.39, 15.548], [8.819, 5.645, 17.626], [8.201, 2.994, 16.531], [3.67, 1.672, 17.617], [3.662, 6.749, 19.278], [7.567, 9.96, 19.358], [4.977, 10.268, 19.07], [7.916, 6.689, 16.515], [2.565, 9.878, 19.579], [4.813, 8.553, 17.33], [1.381, 10.156, 17.397], [7.965, 1.137, 21.795], [4.18, 0.982, 14.27], [2.163, 4.381, 19.224], [6.42, 6.193, 18.99], [3.382, 3.115, 18.693], [6.396, 9.715, 18.0], [0.897, 10.152, 15.168], [4.074, 2.769, 20.291], [8.018, 8.059, 21.773], [4.634, 2.332, 15.141], [1.572, 6.411, 16.084], [9.816, 2.44, 17.017]]}, "run_times": ["melt and quench of 2 cells with the learned potential PET-MAD, 64 runs (173 atoms): 2,677 to 6,083 s each on 4 vCPUs (AMD EPYC, Intel Xeon).", "r²SCAN relaxation in VASP, 128 runs (173 atoms): 1,698 to 10,120 s each on 16 vCPUs (AMD EPYC, Intel Xeon).", "HSE06 single point in VASP, 4 runs (173 atoms): 1,449 to 2,208 s each on 16 vCPUs (AMD EPYC, Intel Xeon)."]}